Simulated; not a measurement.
{"formula": "Sn4Se3S2", "space_group": "C2/m", "property": "optical response and colour of a metal", "method": {"name": "r²SCAN+rVV10", "program": "dft", "known_error": "In our tests on 21 metals, its reflectance near 633 nm missed the measured one by 4 percentage points in the median, but by 19 to 28 in copper, TiN and AuAl₂, and in an earlier test by 38 in VN."}, "notes": ["The spectrum is that of independent particles, without local fields or spin–orbit coupling. The free electrons' damping isn't calculated, but taken as 0.1 eV. The transitions between bands are smeared by 0.1 eV, and their lifetimes, which would smooth peaks and dips, are left out.", "A reflectance is a flat surface's at normal incidence, and the colour is that of its mirror reflection in daylight. They and ε are means over polarisations. The film is free-standing and has that mean ε, and the sunlight is AM1.5G. The sphere is far smaller than the wavelength, and a value for a range is a mean over photon energy.", "The lowest plasmon is taken as the first energy at which ε₁ rises through zero with an ε₂ under 2, or under 5 if that zero is sharp. The strongest peak of energy loss can lie far higher."], "structure": {"cell": {"a": 13.532, "b": 4.088, "c": 10.129, "beta": 121.91}, "sites": [["Sn", "4i", 0.2089, 0, 0.3165], ["Sn", "4i", 0.4007, 0, 0.1071], ["Se", "2a", 0, 0, 0], ["Se", "4i", 0.19, 0, 0.795], ["S", "4i", 0.3863, 0, 0.6133]], "relaxed_in": "r²SCAN+rVV10", "starting_structure": "a calculated one from the Alexandria database"}, "values": {"unscreened_plasma_energy_of_free_electrons_eV": 2.66, "least_unscreened_plasma_energy_over_polarisations_eV": 2.18, "polarisation_of_plasmon_and_onset": "in the direction in which the crystal conducts best", "lowest_plasmon_eV": 1.24, "interband_onset_eV": null, "width_of_clear_window_above_plasmon_eV": 0.0, "reflectance_percent": {"450 nm": 51, "550 nm": 45, "633 nm": 39, "650 nm": 38}, "permittivity_at_633_nm": {"ε1": 15, "ε2": 8.7}, "interband_ε2": {"0.5 eV": 49, "0.75 eV": 22, "1 eV": 11, "1.25 eV": 6.5, "1.5 eV": 4.4, "2 eV": 9.4, "3 eV": 17, "5 eV": 7.5}, "colour_CIELAB": {"L*": 73, "a*": -4, "b*": -6, "C*": 8}, "sunlight_absorbed_by_an_opaque_piece_percent": 55, "daylight_through_a_10_nm_film_percent": 27, "width_of_hyperbolic_range_eV": 0.0, "absorption_of_a_small_sphere_in_water_um2_per_um3": {"400 to 700 nm": 8.9, "700 to 1350 nm": 8.5}, "mean_interband_ε2_from_800_to_2500_nm": 16}, "ground_state": {"method": "r²SCAN+rVV10", "program": "dft", "energy_above_hull_meV_per_atom": 73, "magnetic_order": "none"}, "notes_on_the_results": {"notes": ["The free electrons' plasma energy is 2.66 eV (3.0 along b, 2.7 nearly perpendicular to the ab plane and 2.2 at 4° from a). The plasmon is given for light polarised in the direction in which the crystal conducts best. With the transitions between bands, the lowest plasmon lies at 1.24 eV, where that polarisation's ε₁ rises through zero and ε₂, with the free electrons' part, is 3.2. With such a loss a zero counts only if its width is under a fifth of its energy, and this one's width is 0.17 eV, which depends on the assumed damping.", "Up to 8 eV, the mean ε₂ of the transitions between bands has a local peak of 22 at 2.6 eV. For light polarised in the direction in which the crystal conducts best, the ε₂ of the transitions between bands is already over 1 at 0.3 eV, the lowest energy that is looked at, so no onset is given. It is over 1 at the plasmon, so no clear window, in which it would stay under 1, opens there.", "At 633 nm, depending on the polarisation, the reflectance runs from 36 to 42%, a contrast of 5 points by the unrounded values.", "Between 0.5 and 5 eV, a small sphere of it in water absorbs with its most prominent peak at 1.17 eV, where its cross-section for each volume is 17 μm² per μm³ and ε is −2.9 + 3.7i for the polarisation that absorbs most. By 5 eV that cross-section has risen further, to 71. The sphere's plasmon needs ε₁ near −3.5 and a small ε₂.", "From 0.32 eV to 0.94 eV, ε₁ is negative for one polarisation and positive for another, and that is the widest of several such stretches. But to count as hyperbolic it has to be larger in size than ε₂ in both, and no such range is 0.05 eV wide. Within that stretch it comes nearest at 0.64 eV, where ε is −41 + 42i along b and 2.2 + 32i at 9° from a."]}, "run_times": {"this_property": ["r²SCAN+rVV10 single point with independent-particle optics (9 atoms, 288 k-points, 66 empty bands): 8.9 min on 16 vCPUs (AMD EPYC)."]}}